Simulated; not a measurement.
{"material": "amorphous Ti₀.₈Hf₀.₂O₂ on monolayer WSe₂", "family": "amorphous insulators on monolayer channels", "design": {"channel": "WSe2", "host": "Ti", "guest": "Hf", "share": 0.2, "nitrogen": 0}, "what": "one periodic stack of amorphous Ti₀.₈Hf₀.₂O₂ and monolayer WSe₂, with two interfaces", "formula": "Hf8Ti32W12H8O84Se24", "method": "A stack is periodic, with one perfect trigonal prismatic sheet of 12 formula units between the two faces of a film of the insulator. The film was melted and quenched alone by the learned potential PET-MAD, with every mass set to 25 u, and four hydrogens on each face, which extra anions balance (two H₂O in an oxide). Restraints kept it within 21 Å, the anions apart, and each hydrogen on an anion near its face. That potential, with D3's dispersion, laid the sheet on the film and set the stack's height. Then r²SCAN+rVV10 relaxed its atoms for up to about eight steps at Γ, and r²SCAN at one other k-point lined up the sheet and the film's middle by the potentials at their atoms. The insulator's edges are medians over 6 cells of the glass alone, which PET-MAD quenched and r²SCAN relaxed. They are from PBE0 with 1/ε∞ of exact exchange, in one snapshot of PET-MAD's zero-point and 300 K vibrations. The sheet is cut from the 2H crystal, as r²SCAN+rVV10 relaxes that. Its edges are the free sheet's in HSE06, each moved as spin–orbit coupling moves r²SCAN's. The code is our DFT code, but for the crystal, the spin–orbit shifts and the glass's ε∞, which are VASP's.", "check_against_measurements": {"summary": "This method failed its check, against 20 barriers for holes by photoemission on MoS₂ and WS₂ of one or more layers. A change of insulator was 1.31 eV off (root mean square), where 0.5 was allowed and predicting no change gives 1.28. The values were 1.0 eV off, and the worst, one each of TiO₂ and ZnO, 2.5 eV. Three changes of channel on silica were 0.95 eV off, against 0.57. Six conduction edges by internal photoemission were from 0.4 eV too low to 1.4 eV too high. These figures are from before hydrogen was tethered to the anions in the melt. The channel's gap, which the barrier for electrons subtracts, is unchecked, as are the density, the permittivity and the bonds.", "properties": {}}, "caveats": ["The barriers rest on the dipoles of the film's faces, which the potential and the assumed amount of hydrogen set, and the standard errors leave that out. The potential feels no long-range field, and nothing keeps a film unpolarised. So a stack's barriers are for the film's middle, between faces whose own can differ by 2 eV. An insulator that is grown on a sheet may meet it quite differently, and its screening of the sheet's gap isn't included.", "A stack has a gap if r²SCAN gives it over 0.3 eV at its one k-point. The others are averaged in, and the mean is unsound if they are the majority.", "By our own rule, a cell is partly crystallised if its cations' strongest Bragg peak is over half a perfect crystal's. Glassy ones have 0.15 to 0.4 of it, and some lie between.", "The hybrid's gaps of these glasses can miss those of real films by about 2 eV either way. Silica's is 9.9 eV against a measured 8.9 (Afanas'ev and Stesmans, 2000).", "The quick quench leaves defects in some films, such as molecules of water, or silicon with under four anions."], "this_stack": {"electron_barrier_ev": -0.519, "hole_barrier_ev": 3.562, "r2scan_gap_at_one_k_point_ev": 0.851}, "mean_of_all_stacks": {"electron_barrier_ev": -0.067, "hole_barrier_ev": 3.11, "percent_with_a_gap": 100.0}, "partly_crystallised": false, "strongest_bragg_peak_of_the_cations": 0.29, "closest_pair_across_without_hydrogen": {"atoms": "Se–O", "angstrom": 2.97}, "hydrogens_on_no_anion": 0, "oxygens_with_two_or_more_hydrogens": 2, "quench_ps": 13.8, "structure_from_learned_potential": {"lattice_angstrom": [[11.424, 0.0, 0.0], [-5.712, 9.894, 0.0], [0.0, 0.0, 23.687]], "sites_fractional": [["W", 0.198, 0.6601, 0.0801], ["Se", 0.8646, 0.3269, 0.0092], ["Se", 0.8675, 0.3282, 0.1486], ["W", 0.3655, 0.9943, 0.0801], ["Se", 0.032, 0.6608, 0.0094], ["Se", 0.0313, 0.6601, 0.1501], ["W", 0.1984, 0.1606, 0.0802], ["Se", 0.8648, 0.8269, 0.0103], ["Se", 0.8659, 0.8265, 0.1508], ["W", 0.3651, 0.4942, 0.0803], ["Se", 0.0319, 0.1593, 0.0097], ["Se", 0.0332, 0.1623, 0.1507], ["W", 0.5314, 0.8262, 0.0811], ["Se", 0.1995, 0.4948, 0.0094], ["Se", 0.1977, 0.4937, 0.1504], ["W", 0.5319, 0.328, 0.0806], ["Se", 0.1989, 0.9938, 0.0097], ["Se", 0.1988, 0.9937, 0.1499], ["W", 0.6981, 0.6599, 0.0806], ["Se", 0.3654, 0.3275, 0.0101], ["Se", 0.3644, 0.3272, 0.1506], ["W", 0.8671, 0.9939, 0.0812], ["Se", 0.5321, 0.661, 0.0103], ["Se", 0.5314, 0.6598, 0.1511], ["W", 0.6987, 0.1614, 0.0803], ["Se", 0.3658, 0.8272, 0.0105], ["Se", 0.3641, 0.8272, 0.1506], ["W", 0.8652, 0.4944, 0.0795], ["Se", 0.5319, 0.1617, 0.0105], ["Se", 0.5322, 0.1611, 0.1506], ["W", 0.0318, 0.8269, 0.0799], ["Se", 0.6976, 0.4939, 0.0098], ["Se", 0.6994, 0.4936, 0.1505], ["W", 0.0332, 0.3276, 0.0793], ["Se", 0.7008, 0.9931, 0.0124], ["Se", 0.6989, 0.995, 0.1509], ["O", 0.287, 0.9689, 0.3414], ["O", 0.5714, 0.3216, 0.6131], ["O", 0.2737, 0.2246, 0.5894], ["Ti", 0.1709, 0.9295, 0.8335], ["O", 0.5242, 0.7742, 0.8653], ["Ti", 0.1777, 0.9692, 0.5881], ["O", 0.4507, 0.8299, 0.6142], ["O", 0.4295, 0.5516, 0.6026], ["O", 0.4488, 0.4169, 0.5281], ["Hf", 0.0379, 0.8366, 0.709], ["O", 0.3348, 0.7553, 0.4517], ["O", 0.9424, 0.3117, 0.6649], ["O", 0.199, 0.6854, 0.349], ["O", 0.9498, 0.0818, 0.6474], ["O", 0.649, 0.788, 0.6135], ["O", 0.3511, 0.7189, 0.7913], ["Ti", 0.528, 0.4343, 0.4423], ["O", 0.4192, 0.3399, 0.3774], ["Ti", 0.3309, 0.832, 0.3776], ["Ti", 0.6081, 0.6328, 0.556], ["Hf", 0.0827, 0.9117, 0.3969], ["Ti", 0.0509, 0.5043, 0.3502], ["Hf", 0.2319, 0.3065, 0.4006], ["O", 0.7585, 0.3169, 0.2603], ["Ti", 0.5265, 0.3089, 0.6924], ["O", 0.8401, 0.8087, 0.6909], ["O", 0.3597, 0.2839, 0.7002], ["Ti", 0.1087, 0.4665, 0.6614], ["O", 0.1779, 0.8353, 0.7688], ["O", 0.0215, 0.8081, 0.8779], ["Ti", 0.3724, 0.6272, 0.4737], ["Ti", 0.411, 0.1565, 0.3898], ["O", 0.776, 0.3404, 0.7601], ["O", 0.7347, 0.5256, 0.2982], ["O", 0.3807, 0.0607, 0.6113], ["Hf", 0.9781, 0.0952, 0.5035], ["O", 0.2328, 0.5009, 0.519], ["O", 0.6886, 0.476, 0.4062], ["O", 0.9301, 0.1974, 0.4439], ["O", 0.796, 0.7994, 0.5324], ["O", 0.2938, 0.6163, 0.6849], ["Ti", 0.6559, 0.8646, 0.3691], ["O", 0.5101, 0.7319, 0.5206], ["O", 0.1022, 0.5483, 0.5992], ["Hf", 0.4803, 0.6435, 0.8039], ["O", 0.65, 0.485, 0.7087], ["O", 0.7839, 0.0193, 0.3369], ["O", 0.9106, 0.5965, 0.5399], ["O", 0.7908, 0.3043, 0.5787], ["O", 0.0639, 0.5315, 0.7312], ["O", 0.282, 0.0461, 0.5179], ["Ti", 0.4449, 0.8802, 0.8428], ["O", 0.5638, 0.2294, 0.3463], ["Ti", 0.2827, 0.3879, 0.563], ["O", 0.1592, 0.0169, 0.6693], ["O", 0.9946, 0.8123, 0.6161], ["O", 0.6358, 0.6129, 0.4765], ["O", 0.189, 0.818, 0.5581], ["Ti", 0.4601, 0.6906, 0.6492], ["O", 0.1939, 0.3706, 0.6344], ["O", 0.5478, 0.0224, 0.7982], ["O", 0.6925, 0.8914, 0.4427], ["O", 0.7942, 0.5624, 0.8657], ["O", 0.127, 0.0428, 0.2739], ["O", 0.4193, 0.0142, 0.4275], ["O", 0.7119, 0.735, 0.3702], ["Ti", 0.7789, 0.7864, 0.4559], ["O", 0.8035, 0.0222, 0.5534], ["Ti", 0.734, 0.3692, 0.3291], ["O", 0.5658, 0.0069, 0.9077], ["O", 0.0001, 0.895, 0.7859], ["O", 0.1533, 0.229, 0.7522], ["Ti", 0.8837, 0.7279, 0.8281], ["O", 0.8634, 0.3075, 0.3567], ["Ti", 0.9108, 0.1819, 0.3656], ["Ti", 0.4887, 0.0146, 0.6515], ["O", 0.3034, 0.8993, 0.866], ["Ti", 0.3161, 0.2707, 0.784], ["O", 0.1747, 0.8356, 0.4391], ["Ti", 0.8502, 0.198, 0.6048], ["Ti", 0.819, 0.6487, 0.3513], ["O", 0.251, 0.1149, 0.8277], ["O", 0.6601, 0.0556, 0.6221], ["Ti", 0.8892, 0.4917, 0.7228], ["Ti", 0.0435, 0.6714, 0.5958], ["O", 0.6949, 0.689, 0.8011], ["Ti", 0.2516, 0.7401, 0.7281], ["O", 0.8804, 0.5272, 0.6473], ["Ti", 0.5968, 0.9133, 0.5596], ["O", 0.3976, 0.5075, 0.4299], ["O", 0.1404, 0.4344, 0.408], ["O", 0.4673, 0.2487, 0.4621], ["O", 0.4994, 0.2753, 0.779], ["O", 0.0451, 0.4699, 0.2822], ["O", 0.9057, 0.5385, 0.3713], ["Ti", 0.0522, 0.3791, 0.4796], ["Hf", 0.147, 0.1891, 0.6714], ["O", 0.6619, 0.242, 0.8646], ["O", 0.1338, 0.7452, 0.6708], ["Hf", 0.4354, 0.2301, 0.5488], ["O", 0.2189, 0.1148, 0.3985], ["Ti", 0.7031, 0.6593, 0.7246], ["Ti", 0.6114, 0.2053, 0.7874], ["O", 0.8943, 0.7118, 0.4359], ["O", 0.1749, 0.2637, 0.4836], ["O", 0.6955, 0.5793, 0.598], ["O", 0.5459, 0.6755, 0.7188], ["O", 0.9523, 0.454, 0.4689], ["O", 0.6897, 0.4144, 0.5073], ["O", 0.9728, 0.8053, 0.3306], ["Ti", 0.7556, 0.4472, 0.5813], ["Ti", 0.3218, 0.9135, 0.491], ["O", 0.8933, 0.6474, 0.7552], ["Ti", 0.8417, 0.5296, 0.4615], ["O", 0.958, 0.9607, 0.4414], ["O", 0.3985, 0.8914, 0.7069], ["O", 0.3835, 0.4447, 0.8137], ["O", 0.4856, 0.8361, 0.3535], ["O", 0.9999, 0.2669, 0.5488], ["O", 0.0468, 0.0093, 0.5587], ["O", 0.0795, 0.2224, 0.3429], ["O", 0.499, 0.9706, 0.5241], ["Hf", 0.8634, 0.896, 0.6105], ["O", 0.5599, 0.163, 0.7016], ["H", 0.0473, 0.9551, 0.2802], ["H", 0.2576, 0.9757, 0.3037], ["H", 0.1091, 0.1076, 0.2931], ["H", 0.8562, 0.3563, 0.2551], ["H", 0.6352, 0.9846, 0.9157], ["H", 0.6116, 0.1055, 0.8961], ["H", 0.7322, 0.3308, 0.8757], ["H", 0.7033, 0.5009, 0.8533]]}, "structure_after_r2scan": {"lattice_angstrom": [[11.424, 0.0, 0.0], [-5.712, 9.894, 0.0], [0.0, 0.0, 23.687]], "sites_fractional": [["W", 0.2363, 0.6538, 0.0871], ["Se", 0.9039, 0.3214, 0.0159], ["Se", 0.9062, 0.3211, 0.1555], ["W", 0.4036, 0.9877, 0.0868], ["Se", 0.0707, 0.6548, 0.0161], ["Se", 0.07, 0.6543, 0.1578], ["W", 0.2373, 0.1542, 0.087], ["Se", 0.9037, 0.8207, 0.0163], ["Se", 0.9041, 0.8217, 0.1575], ["W", 0.4039, 0.4882, 0.0871], ["Se", 0.0715, 0.1538, 0.0159], ["Se", 0.0705, 0.1549, 0.1571], ["W", 0.57, 0.8204, 0.087], ["Se", 0.2384, 0.4888, 0.016], ["Se", 0.2366, 0.4872, 0.1575], ["W", 0.5711, 0.3222, 0.0877], ["Se", 0.2371, 0.9877, 0.0162], ["Se", 0.2371, 0.9874, 0.1577], ["W", 0.7371, 0.6545, 0.087], ["Se", 0.4044, 0.3214, 0.0168], ["Se", 0.4036, 0.3213, 0.1579], ["W", 0.9043, 0.988, 0.0866], ["Se", 0.5705, 0.6542, 0.0164], ["Se", 0.5706, 0.6545, 0.1578], ["W", 0.7366, 0.1546, 0.0866], ["Se", 0.4026, 0.82, 0.0167], ["Se", 0.4034, 0.8207, 0.1575], ["W", 0.9042, 0.4886, 0.0866], ["Se", 0.5698, 0.1566, 0.0172], ["Se", 0.5701, 0.1538, 0.1575], ["W", 0.0706, 0.8209, 0.0868], ["Se", 0.7367, 0.4879, 0.0164], ["Se", 0.7384, 0.4889, 0.1577], ["W", 0.0721, 0.3213, 0.0859], ["Se", 0.7368, 0.9873, 0.0167], ["Se", 0.7372, 0.9881, 0.1572], ["O", 0.2789, 0.969, 0.3359], ["O", 0.5633, 0.3236, 0.6127], ["O", 0.2664, 0.2302, 0.5879], ["Ti", 0.1607, 0.9292, 0.8317], ["O", 0.5124, 0.7722, 0.8648], ["Ti", 0.1684, 0.9741, 0.5861], ["O", 0.4417, 0.8342, 0.6113], ["O", 0.4217, 0.5566, 0.6012], ["O", 0.4399, 0.4211, 0.5264], ["Hf", 0.0279, 0.8387, 0.7069], ["O", 0.3148, 0.7569, 0.451], ["O", 0.9355, 0.3148, 0.6631], ["O", 0.1859, 0.6866, 0.3487], ["O", 0.9392, 0.0854, 0.6445], ["O", 0.6394, 0.7915, 0.6099], ["O", 0.345, 0.7244, 0.7886], ["Ti", 0.5175, 0.4371, 0.4411], ["O", 0.4149, 0.3487, 0.3762], ["Ti", 0.3197, 0.8339, 0.3757], ["Ti", 0.5993, 0.6368, 0.5538], ["Hf", 0.0752, 0.9227, 0.3828], ["Ti", 0.0398, 0.5051, 0.3506], ["Hf", 0.2253, 0.3144, 0.3981], ["O", 0.7502, 0.3112, 0.2575], ["Ti", 0.5175, 0.3109, 0.6926], ["O", 0.8304, 0.8119, 0.6881], ["O", 0.3489, 0.2827, 0.6986], ["Ti", 0.0985, 0.4721, 0.6594], ["O", 0.1673, 0.8359, 0.7664], ["O", 0.0114, 0.8044, 0.8755], ["Ti", 0.3582, 0.6308, 0.4717], ["Ti", 0.4031, 0.1619, 0.3877], ["O", 0.7647, 0.3422, 0.757], ["O", 0.7154, 0.5152, 0.2964], ["O", 0.3702, 0.064, 0.6098], ["Hf", 0.9673, 0.0922, 0.4985], ["O", 0.2233, 0.4992, 0.5175], ["O", 0.6752, 0.4735, 0.4059], ["O", 0.9131, 0.1972, 0.4436], ["O", 0.7914, 0.8058, 0.529], ["O", 0.2846, 0.6212, 0.6817], ["Ti", 0.6465, 0.8644, 0.3674], ["O", 0.4986, 0.7352, 0.5172], ["O", 0.0906, 0.5507, 0.596], ["Hf", 0.4719, 0.6464, 0.8028], ["O", 0.636, 0.49, 0.7071], ["O", 0.7738, 0.0189, 0.3349], ["O", 0.8994, 0.5976, 0.5383], ["O", 0.7869, 0.3086, 0.577], ["O", 0.0564, 0.537, 0.7298], ["O", 0.2741, 0.0532, 0.5165], ["Ti", 0.439, 0.883, 0.8435], ["O", 0.5523, 0.2281, 0.3433], ["Ti", 0.2776, 0.3946, 0.5635], ["O", 0.1473, 0.0198, 0.667], ["O", 0.9846, 0.8153, 0.6138], ["O", 0.6271, 0.6164, 0.4748], ["O", 0.1767, 0.8223, 0.5542], ["Ti", 0.4524, 0.6974, 0.6475], ["O", 0.1853, 0.3762, 0.6333], ["O", 0.5387, 0.0227, 0.797], ["O", 0.6877, 0.8951, 0.4403], ["O", 0.781, 0.5582, 0.8596], ["O", 0.0801, 0.029, 0.3004], ["O", 0.4107, 0.0178, 0.4246], ["O", 0.7032, 0.7362, 0.3683], ["Ti", 0.7728, 0.7867, 0.4526], ["O", 0.7941, 0.0257, 0.5503], ["Ti", 0.723, 0.3651, 0.3251], ["O", 0.5601, 0.0063, 0.9083], ["O", 0.9907, 0.8956, 0.7841], ["O", 0.1425, 0.2308, 0.75], ["Ti", 0.8734, 0.7285, 0.8268], ["O", 0.8502, 0.3045, 0.3556], ["Ti", 0.8967, 0.1811, 0.3654], ["Ti", 0.4799, 0.019, 0.6495], ["O", 0.2944, 0.9, 0.863], ["Ti", 0.3057, 0.2714, 0.782], ["O", 0.1648, 0.8516, 0.4324], ["Ti", 0.8438, 0.1984, 0.6027], ["Ti", 0.8038, 0.6414, 0.3488], ["O", 0.241, 0.1143, 0.8245], ["O", 0.651, 0.0592, 0.6192], ["Ti", 0.8807, 0.4954, 0.7217], ["Ti", 0.0342, 0.6761, 0.5932], ["O", 0.6856, 0.6948, 0.7991], ["Ti", 0.2433, 0.7435, 0.7271], ["O", 0.8697, 0.5293, 0.6466], ["Ti", 0.5862, 0.919, 0.556], ["O", 0.3861, 0.514, 0.4278], ["O", 0.128, 0.4361, 0.4074], ["O", 0.4573, 0.2516, 0.4604], ["O", 0.4916, 0.2775, 0.7779], ["O", 0.0357, 0.4679, 0.2832], ["O", 0.8873, 0.5303, 0.3697], ["Ti", 0.0396, 0.3778, 0.4791], ["Hf", 0.1369, 0.1931, 0.6695], ["O", 0.654, 0.2429, 0.8631], ["O", 0.1257, 0.7492, 0.6678], ["Hf", 0.4296, 0.2356, 0.5472], ["O", 0.2171, 0.1247, 0.3937], ["Ti", 0.6927, 0.6651, 0.7229], ["Ti", 0.6029, 0.2059, 0.7871], ["O", 0.8796, 0.7059, 0.4333], ["O", 0.1596, 0.2598, 0.4782], ["O", 0.6856, 0.5818, 0.5953], ["O", 0.5366, 0.6832, 0.7173], ["O", 0.9406, 0.4538, 0.4681], ["O", 0.6766, 0.4114, 0.5073], ["O", 0.9584, 0.783, 0.3256], ["Ti", 0.7463, 0.4471, 0.5806], ["Ti", 0.3052, 0.9177, 0.4865], ["O", 0.8818, 0.6501, 0.7525], ["Ti", 0.8274, 0.5274, 0.4597], ["O", 0.9519, 0.9621, 0.4343], ["O", 0.3899, 0.8936, 0.7041], ["O", 0.375, 0.4466, 0.8096], ["O", 0.4733, 0.8308, 0.355], ["O", 0.9928, 0.2654, 0.547], ["O", 0.0388, 0.0143, 0.5567], ["O", 0.0686, 0.2272, 0.3426], ["O", 0.4867, 0.9743, 0.521], ["Hf", 0.8537, 0.8992, 0.6077], ["O", 0.5497, 0.1637, 0.7003], ["H", 0.0094, 0.9719, 0.2742], ["H", 0.2687, 0.9699, 0.2954], ["H", 0.0728, 0.111, 0.3096], ["H", 0.8479, 0.3508, 0.2521], ["H", 0.627, 0.9856, 0.9229], ["H", 0.6059, 0.1046, 0.8976], ["H", 0.7169, 0.3318, 0.8776], ["H", 0.6928, 0.495, 0.8447]]}, "definitions": "The barrier for holes is the channel's valence edge less the insulator's, and that for electrons is the insulator's conduction edge less the channel's. By our own rule, the glass's valence edge passes over one filled level for every 20 anions, which in oxides usually puts it 0.2 to 0.7 eV under the highest, and with nitrogen can put it further. Its conduction edge passes over up to as many empty levels that are spread over fewer than ten atoms.", "run_times": ["r²SCAN and HSE06 on the channel in our DFT code, 2 runs (3 to 12 atoms): 24 to 45 s each on 16 vCPUs (AMD EPYC, Intel Xeon).", "melt, quench and vibrations of the glass with PET-MAD, 6 runs (105 atoms): 1,801 to 2,863 s each on 4 vCPUs (AMD EPYC).", "r²SCAN relaxation of the glass in our DFT code, 6 runs (105 atoms): 238 to 705 s each on 16 vCPUs (AMD EPYC, Intel Xeon).", "levels of the glass in our DFT code, once with HSE06 and twice with dielectric-dependent PBE0, 6 runs (105 atoms): 349 to 1,155 s each on 16 vCPUs (AMD EPYC, Intel Xeon).", "melt and quench of the film with PET-MAD, 16 runs (132 atoms): 1,188 to 2,340 s each on 4 vCPUs (AMD EPYC, Intel Xeon).", "relaxation of the sheet on the film with PET-MAD and D3, 16 runs (168 atoms): 568 to 807 s each on 4 vCPUs (AMD EPYC).", "r²SCAN+rVV10 relaxation of the stack in our DFT code, 16 runs (168 atoms): 85 to 200 s each on 16 vCPUs (AMD EPYC, Intel Xeon)."]}